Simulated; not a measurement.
{"formula": "Ag5Sn2", "space_group": "C2/c", "property": "orbital make-up of the electronic states", "method": {"name": "r²SCAN, with Löwdin's projections of the states", "program": "our DFT code", "known_error": "In our tests on 61 crystals, our DFT code and VASP agreed within 0.05 eV on a centre and 1 point on a share nine times in ten, but another choice of orbitals often changes a share by 10 to 60% of itself, and typically moves a centre by 0.1 eV, or by 0.3 for an early metal's d and 0.7 for a metal's p."}, "notes": ["Our DFT code projects the states on free atoms' orbitals, made orthogonal by Löwdin's method, and our own script averages over energy, so counts and shares are approximate.", "A shell's centre is the mean energy of the middle 80% of its filled states, over all its element's atoms, and its marks are the means around their 10% and 90% points. Its count includes its share of the bonds, so a formally empty shell has one too.", "Energies are from the Fermi level, and states are counted down to −12 eV, or −17 for Sn 5s and Sn 5p. A shell may have gaps between its marks, so its centre is a mean and needn't be a level. Weight in a distant band can pull a mark far out, and the centre too.", "Densities of states are of both spins, and are converged to about 5%, except beside narrow peaks and in dips. Those at the Fermi level are averaged over about 0.1 eV, so beside a steep edge they take in its tail.", "The rest of the states lies in shells that aren't named, such as most elements' outer s, or in no orbital, as between the atoms. Most metals' empty p shells aren't projected on, so their neighbours' counts and shares take in part of that weight.", "These states are calculated without spin–orbit coupling, which would split Sn 5p.", "The remaining notes are on the crystal's structure and ground state.", "r²SCAN puts grey tin, the reference for Sn, about 0.1 eV per atom too far below white tin, the metal (against the real difference in Mehl et al., arXiv:2010.07168). So a metal's formation energy can be about 0.1 eV too high for each Sn atom, as our fit to measured intermetallics also finds, with a wide scatter. That changes its energy above the hull only where elemental Sn is a competing phase."], "values": {"filled_shells": {"Ag 4d": {"electrons_per_atom": 9.8, "centre_eV": -5.1, "lower_mark_eV": -6.2, "upper_mark_eV": -3.9}, "Sn 5s": {"electrons_per_atom": 1.7, "centre_eV": -7.31, "lower_mark_eV": -9.9, "upper_mark_eV": -1.7}, "Sn 5p": {"electrons_per_atom": 3.0, "centre_eV": -3.46, "lower_mark_eV": -6.9, "upper_mark_eV": -0.6}}, "states_at_the_fermi_level_per_eV_per_atom": 0.28, "mean_states_per_eV_per_atom_in_ranges_from_the_fermi_level": {"−1.5 to 0 eV": 0.3, "−0.3 to 0 eV": 0.29, "0 to 0.3 eV": 0.29, "0 to 1.5 eV": 0.29}, "shares_at_the_fermi_level_percent": {"Sn 5p": 47, "Ag 4d": 11, "Sn 5s": 10, "the rest": 31}, "states_at_the_fermi_level_per_eV_per_atom_of_its_element": {"Ag 4d": 0.044, "Sn 5s": 0.1, "Sn 5p": 0.47}}, "structure": {"cell": {"a": 13.543, "b": 5.199, "c": 7.723, "beta": 94.41}, "sites": [["Ag", "4e", 0, 0.1582, 0.25], ["Ag", "8f", 0.1496, 0.1569, 0.9646], ["Ag", "8f", 0.2116, 0.3288, 0.3145], ["Sn", "8f", 0.0819, 0.3298, 0.6058]], "relaxed_in": "r²SCAN", "starting_structure": "a calculated one from the Alexandria database"}, "ground_state": {"method": "r²SCAN", "program": "our DFT code", "energy_above_hull_meV_per_atom": 62, "magnetic_order": "none"}, "notes_on_the_results": {"notes": ["Within 1.5 eV of the Fermi level the density of states, per eV and atom and averaged over about 0.1 eV, is highest (0.35) at −1.35 eV. Within 1.5 eV of the Fermi level it is lowest (0.23) at +1.05 eV."]}, "run_times": {"this_property": ["Our DFT code, r²SCAN single point with density of states (14 atoms, 320 k-points, 1,764-point k-mesh for the density of states): 3.4 min on 16 vCPUs (Intel Xeon)."]}}